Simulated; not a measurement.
{"formula": "Ba2InTaO6", "space_group": "Fm-3m", "property": "point defect", "of": {"defect": "W on Ta's site"}, "method": {"name": "HSE06 supercell at one k-point, with the atoms held where r²SCAN left them after a search in PBEsol, and corrected for its size", "program": "VASP 6.6.1, with our DFT code for the band gap and the permittivities, and pydefect 0.10.1 for the correction"}, "notes": ["Each charge's spin was chosen at a k-point that splits degenerate levels, and in PBEsol unless another came close there, so a higher one may be the true one. Only the nearest neighbours are listed, so longer bonds may be left out.", "In such a compound of Ta, HSE06's gap may be too wide as well as too narrow, and the levels' depths err with it.", "Spin–orbit coupling is left out, though it is strong in the 5d shell of W, so any level or spin that involves that shell is less sure.", "The remaining notes are on the crystal's structure and ground state.", "In a wide-gap oxide of Ti, V, Nb, Ta, Mo or W, the gap in r²SCAN is typically 0 to 15% below the measured edge of absorption, by our tests."], "caution": "Some of these results are doubtful; see the notes after them.", "structure": {"cell": {"a": 8.305}, "sites": [["Ba", "8c", 0.25, 0.25, 0.25], ["In", "4a", 0, 0, 0], ["Ta", "4b", 0.5, 0.5, 0.5], ["O", "24e", 0.2604, 0, 0]], "relaxed_in": "r²SCAN", "starting_structure": "a calculated one from the Materials Project"}, "values": {"host_band_gap_eV": 5.88, "stable_charges": null, "transition_levels": [{"charges": "+1/0", "above_valence_band_eV": 3.76, "below_conduction_band_eV": 2.12}, {"charges": "0/-1", "above_valence_band_eV": 4.35, "below_conduction_band_eV": 1.53}, {"charges": "-1/-3", "above_valence_band_eV": null, "below_conduction_band_eV": null}]}, "ground_state": {"method": "r²SCAN", "program": "our DFT code", "energy_above_hull_meV_per_atom": 0, "magnetic_order": "none"}, "notes_on_the_results": {"notes": ["Charges from +1 to −3 were calculated, in a supercell of 60 atoms whose images lie 10.2 Å apart. There, at one mean-value k-point, away from Γ, VASP relaxed 19 defect structures with PBEsol, and then, with r²SCAN, the best at each charge that the defect held. A relaxation stops, often at its first step in the second functional, once it is predicted to gain under 4 meV more in the first or 8 meV in the second, and that gain is counted. One that runs out of steps may have up to 50 meV left. The size correction (after Kumagai and Oba) uses a static permittivity of 26.", "VASP then ran HSE06 on five of the defect's structures and on the perfect cell, with the atoms held. Those are the states that were stable in r²SCAN or might become so, with any other spin that lay lowest in PBEsol but that neither of the two could hold, and the hybrid hasn't tested any other charge. The valence-band top is the perfect cell's highest level, moved by r²SCAN's step from its k-point to the true top, and the gap of 5.9 eV is HSE06's by our DFT code. These values leave out spin–orbit coupling, which narrows the ground state's gap by 0.05 eV.", "The study in r²SCAN has these doubts. At a charge of −3, but for the move of the conduction-band bottom to HSE06's, electrons are bound hardly more deeply than in the perfect crystal, if at all, and may lie on the host. So that charge isn't counted. Whether a charge more negative than −1 is stable isn't known, since that turns on an energy that this method can't give. The hybrid ran only on its structures, so a level beside a charge of −3 isn't settled here either.", "As the Fermi level rises through the gap, the defect's charge seems to go from +1 to 0, then −1, then −3. (+1/0) lies 3.76 eV above the valence-band top and 2.12 eV below the conduction-band bottom. (0/−1) lies 4.35 eV above the valence-band top and 1.53 eV below the conduction-band bottom. (−1/−3) isn't settled, and came out 5.72 eV above the valence-band top and 0.16 eV below the conduction-band bottom. It takes more than one electron at once (negative U), and there the charge −2 lies 0.25 eV higher.", "Counting from the valence-band top, the study from r²SCAN's energies, in the same gap, has (+1/0) at 3.98 eV; (0/−1) at 4.51 eV; (−1/−3) at 5.77 eV. Not all of that study's levels are settled.", "At a charge of +1, it has 6 O at 1.93 Å, where Ta had 6 O at 1.99 Å. At a charge of 0, with one unpaired electron and 83% of the atoms' spin on one W, it has 6 O at 1.93 to 2.00 Å, where Ta had 6 O at 1.99 Å. At a charge of −1, with two unpaired electrons and 89% of the atoms' spin on one W, it has 6 O at 2.02 to 2.08 Å, where Ta had 6 O at 1.99 Å. At a charge of −3, it has 6 O at 1.81 to 2.15 Å, where Ta had 6 O at 1.99 Å.", "Where W has a partly filled d or f shell, its levels are less sure, since its structures and spins come from semilocal functionals, and a hybrid too can misplace such a shell. That near the conduction-band bottom, and at so high a charge, (−1/−3) may not lie in the gap at all, given the error of the correction for the cell's size."], "on_the_method": {"known_error": "Twenty donors' levels were 0.13 eV from measured ones on average, but the eight deeper than 0.1 eV were 0.3 off and the worst 1.2."}}, "run_times": {"this_property": ["Our DFT code, HSE06 single point with band energies (10 atoms, 4×4×4 k-mesh, bands at 1 k-point): 33 s on 16 vCPUs (Intel Xeon).", "Our DFT code, r²SCAN single point with band energies (10 atoms, 5×5×5 k-mesh, bands at 4 k-points): 6 s on 4 vCPUs (Intel Xeon).", "Our DFT code, r²SCAN DFPT Γ-point phonons, permittivity and Born charges with their ground state (10 atoms, 4×4×4 k-mesh, further k-points of its own for the field's response): 30 s on 4 vCPUs (AMD EPYC).", "pydefect, finite-size charge corrections, 25 runs: 2 to 4 s each on 4 vCPUs, summing to 63 s.", "Its runs, timed or not, include those on the perfect crystal, and the semilocal search for the defect's structures."]}}